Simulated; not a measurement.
{"formula": "TbVO4", "space_group": "I4_1/amd", "property": "electric field gradients and quadrupole couplings", "method": {"name": "r²SCAN", "program": "our DFT code", "known_error": "In our tests on 74 crystals, 83 quadrupole couplings of various elements lay typically 10% from the measured ones, and within 25% four times in five, though small ones can be far off."}, "notes": ["The gradients are for atoms at rest. Vzz is the tensor's principal value of largest size. A coupling is the size of eQVzz/h, for the isotope's tabulated quadrupole moment Q (Stone, IAEA, INDC(NDS)-0833, 2021).", "Any hyperfine field from the 4f moments of Tb is left out.", "The remaining notes are on the crystal's structure and ground state.", "Tb is calculated as trivalent, with its 4f electrons held in the core, so their moment and levels are left out. Its PAW file is pslibrary's, regenerated with an added f projector that was set by agreement with VASP.", "Tb's filled 4f level can really lie above the anions' bands, and narrow the gap greatly.", "The gap in r²SCAN is usually too narrow, unless a real 4f level lies inside it."], "values": {"sites": {"Tb": {"Vzz_1e21_V_per_m2": null}, "V": {"Vzz_1e21_V_per_m2": -4.16, "asymmetry": 0.0, "Vzz_axis": "along c", "isotope": "51V", "quadrupole_coupling_size_MHz": 5.23, "highest_NQR_line_MHz": 1.12}, "O": {"Vzz_1e21_V_per_m2": 1.94, "asymmetry": 0.69, "isotope": "17O", "quadrupole_coupling_size_MHz": 1.2, "highest_NQR_line_MHz": 0.334}}}, "structure": {"origin_choice": 2, "cell": {"a": 7.157, "c": 6.291}, "sites": [["Tb", "4a", 0, 0.75, 0.125], ["V", "4b", 0, 0.25, 0.375], ["O", "16h", 0, 0.0667, 0.2015]], "relaxed_in": "r²SCAN", "starting_structure": "a measured one from the Crystallography Open Database"}, "ground_state": {"method": "r²SCAN", "program": "our DFT code", "energy_above_hull_meV_per_atom": 0, "magnetic_order_without_4f_moments": "none"}, "notes_on_the_results": {"notes": ["In 10²¹ V/m², Vzz comes out as +7.28 (asymmetry 0.00) at Tb. That isn't given as a value, since the 4f electrons are frozen as a round shell, which leaves out their own gradient.", "By Löwdin's projections, V's d orbitals hold 3.27 electrons, and dxy + dx²−y² − (dxz + dyz)/2 − dz² is −0.01, with z along the axis of Vzz. These counts move charge from anions to cations, so they compare only between sites with like neighbours, and to about 0.03 electron. A positive imbalance makes Vzz more positive, but uneven p orbitals, which aren't counted, often outweigh it.", "The remaining notes are on the crystal's structure and ground state.", "An estimate puts this formula's other structure higher. It rests on a stored DFT result in our DFT code's r²SCAN+rVV10, shifted by a fit to the scale of our DFT code's r²SCAN. Only the shift depends on a structure that a learned potential relaxed."]}, "run_times": {"this_property": ["Our DFT code, r²SCAN single point with electric field gradients (12 atoms, 256 k-points): 6 s on 4 vCPUs (AMD EPYC).", "Our DFT code, r²SCAN single point (12 atoms, 256 k-points): 13 s on 4 vCPUs (AMD EPYC).", "Together these used 76 vCPU-seconds."]}}